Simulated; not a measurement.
{"formula": "BaTm2CuO5", "space_group": "Pnma", "property": "relaxed structure and ground state", "method": {"name": "HSEsol", "program": "our DFT code", "in_general": "The crystal is relaxed with density functional theory in our DFT code, a plane-wave PAW code, using HSEsol, a hybrid of PBEsol with a quarter of exact exchange at short range, with spin. DFT starts from a learned potential's guess (PET-MAD or PET-OMat) where that lies near the starting structure, and from the starting structure too where the guess goes far. A few collinear magnetic orders are tried wherever a moment survives, and the relaxation keeps the starting symmetry unless such an order lowers it. All this is at 0 K, for perfectly ordered crystals, without zero-point energy, spin–orbit coupling, a Hubbard U or long-range dispersion forces. Here r²SCAN relaxes each crystal first and searches its magnetic orders. HSEsol then relaxes it again on a coarser k-mesh, and its energy is corrected to the usual mesh by the change that r²SCAN shows between the two. In HSE06, where we tested it, that leaves an error of about 2 meV per atom in an insulator, and up to 20 in a metal. Where both functionals give a crystal no moments and a gap of over 0.15 eV, and r²SCAN shows that the coarser mesh displaces its structure, that is corrected in the same way.", "caveats": ["Tm's empty 4f level may really lie below the conduction band, and narrow the gap.", "Holding 4f in the core can leave false steps in formation energy against La and Lu, which keep it in the valence. We haven't measured them in HSEsol. A frozen 4f shell overstates the lanthanides' contraction. In our r²SCAN tests against measured cells, insulators' volumes were typically 2% too large with Pr or Nd and 1 to 2% too small with Dy to Tm, against 0.5% too large with Y, La or Lu.", "HSEsol keeps HSE06's screening length, which HSE06's authors chose partly by its agreement with 13 solids' measured band gaps, and this crystal may have been among them.", "Our PAW files hold the 4f electrons of Tm in the core, as those of a trivalent ion, so its 4f moments and levels are left out unless a method treats that shell by name."]}, "notes": ["Tm is calculated as trivalent, with its 4f electrons held in the core, so their moment and levels are left out. Its PAW file is pslibrary's, regenerated by Quantum ESPRESSO 7.5's atomic code with an added f projector that was set by agreement with VASP."], "values": {"volume_Å3_per_atom": 12.75, "density_g_per_cm3": 8.95, "formation_energy_eV_per_atom": -2.989, "band_gap_eV": 3.7, "least_direct_gap_eV": 3.7, "magnetic_order_without_4f_moments": "antiferromagnetic", "net_spin_moment_without_4f_moments_μB_per_formula_unit": 0.0, "largest_atomic_spin_moment_without_4f_moments_μB": 0.7}, "structure": {"cell": {"a": 11.891, "b": 5.537, "c": 6.971}, "sites": [["Ba", "4c", 0.0959, 0.25, 0.0702], ["Tm", "4c", 0.2118, 0.25, 0.617], ["Tm", "4c", 0.426, 0.25, 0.8977], ["Cu", "4c", 0.3398, 0.25, 0.2866], ["O", "4c", 0.3987, 0.25, 0.5842], ["O", "8d", 0.0676, 0.5051, 0.6633], ["O", "8d", 0.2274, 0.0029, 0.3586]], "relaxed_in": "HSEsol", "starting_structure": "a calculated one from the Materials Project", "before_relaxation": {"space_group": "Pnma", "cell": {"a": 12.129, "b": 5.649, "c": 7.139}, "sites": [["Ba", "4c", 0.0961, 0.25, 0.0691], ["Tm", "4c", 0.213, 0.25, 0.6134], ["Tm", "4c", 0.4261, 0.25, 0.8972], ["Cu", "4c", 0.3392, 0.25, 0.2818], ["O", "4c", 0.3989, 0.25, 0.5869], ["O", "8d", 0.0682, 0.5034, 0.6592], ["O", "8d", 0.2277, 0.0021, 0.3574]]}}, "notes_on_the_results": {"notes": ["Relaxed BaTm₂CuO₅: space group Pnma, 36 atoms in the primitive cell, 12.75 Å³ per atom, 8.95 g/cm³", "Neighbours: Ba has 11 O at 2.58 to 3.19 Å. Tm1 has 7 O at 2.23 to 2.31 Å. Tm2 has 7 O at 2.21 to 2.32 Å and 1 Cu at 2.90 Å. Cu has 5 O (2 at 1.95, 2 at 1.98 and 1 at 2.19 Å) and 2 Tm at 2.76 and 2.90 Å [CuO₅ square pyramid]. O1 has 1 Cu at 2.19 Å, 2 Tm at 2.21 and 2.23 Å and 3 Ba (1 at 2.58 and 2 at 2.77 Å). O2 and O3 have 1 Cu at 1.95 to 1.98 Å, 3 Tm at 2.24 to 2.32 Å and 2 Ba at 2.89 to 3.19 Å. The shortest Ba–Cu distance is 3.20 Å, Tm–Tm 3.21 Å, Ba–Tm 3.45 Å and Ba–Ba 3.72 Å.", "Formation energy: −2.989 eV per atom, from bcc Ba (space group Im-3m), hcp Tm (space group P6_3/mmc, with weak ferromagnetic 5d moments in HSEsol), fcc Cu (space group Fm-3m) and O₂ molecules.", "Holding 4f in the core can leave false steps in formation energy against La and Lu, which keep it in the valence. We haven't measured them in HSEsol. A frozen 4f shell overstates the lanthanides' contraction. In our r²SCAN tests against measured cells, insulators' volumes were typically 2% too large with Pr or Nd and 1 to 2% too small with Dy to Tm, against 0.5% too large with Y, La or Lu. Tm's empty 4f level may really lie below the conduction band, and narrow the gap.", "Magnetism: antiferromagnetic, with no net moment. Spins are opposed in half of the Cu–Cu pairs at 4.94 Å and in all at 5.54 Å. The spins form alternating (011) layers, 4.3 Å apart. The moments within atomic spheres, whose radii are about 0.4 of each atom's shortest bond and so grow with it, are Cu ±0.70, O2 ±0.07, O3 ±0.08 μB. Tm's 4f moment is left out, since its 4f electrons are held in the core. r²SCAN searched the magnetic orders from 14 collinear starts, and its best with opposed spins was then relaxed in HSEsol, as were parallel spins. In HSEsol it lies 8.9 meV per Cu below them. The hybrid's coarser k-mesh shifts r²SCAN's own difference between the two by 9 meV per Cu, and may shift the hybrid's by much of that. So that difference isn't given as the energy between orders. In r²SCAN itself, the best order with opposed spins lies 11.0 meV per Cu below parallel spins.", "r²SCAN had relaxed the crystal to 13.14 Å³ per atom.", "Band gap (HSEsol): 3.70 eV, direct. That is in the zone of the magnetic cell, which is twice as large as the crystal's primitive cell and folds its bands. On this structure r²SCAN's gap is 1.61 eV, and direct."]}, "run_times": {"this_calculation": ["The learned potential PET-OMat, first guess at the structure, which DFT may not use (36 atoms): 10 s on 4 vCPUs (AMD EPYC).", "Our DFT code, r²SCAN single point, 24 runs (spin-polarised): from 9 s (36 atoms, 24 k-points, light settings) to 2.1 min (72 atoms, 48 k-points) on 16 vCPUs, summing to 14 min.", "Our DFT code, r²SCAN single point, 2 runs (36 atoms): 14 s (24 k-points, light settings) and 14 s (6 k-points, spin-polarised) on 4 vCPUs (AMD EPYC).", "Our DFT code, r²SCAN relaxation (36 atoms, 48 k-points, spin-polarised, 5 steps): 39 s on 16 vCPUs (Intel Xeon).", "Our DFT code, HSEsol single point, 2 runs (72 atoms, 3 k-points, spin-polarised): 8.2 to 22 min each on 32 vCPUs.", "Our DFT code, HSEsol single point, 2 runs (36 atoms, 6 k-points, spin-polarised): 3.6 to 7.2 min each on 16 vCPUs (Intel Xeon).", "Our DFT code, PBEsol+U single point, 2 runs (72 atoms, 4 k-points, spin-polarised): 25 to 29 s each on 16 vCPUs (AMD EPYC).", "Our DFT code, PBEsol+U single point, 2 runs (36 atoms, 8 k-points, spin-polarised): 27 to 32 s each on 4 vCPUs (AMD EPYC).", "Our DFT code, PBEsol+U search for the lowest filling of the orbitals, 2 runs (spin-polarised, light settings): 23 s (36 atoms, 8 k-points) and 52 s (72 atoms, 4 k-points) on 4 vCPUs (AMD EPYC).", "Our DFT code, HSEsol relaxation (72 atoms, 3 k-points, spin-polarised, 7 steps): 71 min on 32 vCPUs (Intel Xeon).", "Our DFT code, HSEsol relaxation (36 atoms, 6 k-points, spin-polarised, 7 steps): 16 min on 16 vCPUs (AMD EPYC).", "Our DFT code, r²SCAN single point with band energies, 3 runs (72 atoms, 48 k-points, spin-polarised): from 1.8 min (bands at 24 k-points) to 7.3 min (bands at 22 k-points) on 16 vCPUs, summing to 14 min.", "Our DFT code, HSEsol single point with band energies (72 atoms, 4 k-points, bands at 3 k-points, spin-polarised): 24 min on 32 vCPUs (Intel Xeon).", "Together these used 82 vCPU-hours."]}}